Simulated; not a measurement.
{"formula": "MgCoMnO4", "space_group": "P2/m", "property": "electric field gradients and quadrupole couplings", "method": {"name": "r²SCAN+U (U = 2.3 eV on Co and 1.7 eV on Mn)", "program": "dft", "known_error": "In our tests on 74 crystals, none a known magnet or with a U, 83 quadrupole couplings lay typically 10% from the measured ones, but small ones can be far off, and in four salts with nearly degenerate d orbitals Fe's Mössbauer splittings were mostly 1.6 to 3 times too large."}, "notes": ["The gradients are for atoms at rest. Vzz is the tensor's principal value of largest size. A coupling is the size of eQVzz/h, for the isotope's tabulated quadrupole moment Q (Stone, IAEA, INDC(NDS)-0833, 2021). A site's number counts its element's sites in the structure's order.", "The gradients are those of the magnetic state, whose order, uneven filling of the orbitals or slight distortion can give a site a gradient or an asymmetry that the structure's symmetry forbids. Where it makes a site's atoms differ, the largest is given. An NQR line leaves out the hyperfine field of that order, which would split it.", "The remaining notes are on the crystal's structure and ground state.", "In our tests on oxides, the gap in r²SCAN with a U missed measured ones by 0.5 eV on average, and was about as often too wide as too narrow.", "r²SCAN+U can choose the wrong magnetic order, or give one to a crystal that really has none."], "caution": "Some of these results are doubtful; see the notes after them.", "structure": {"cell": {"a": 5.175, "b": 2.913, "c": 5.134, "beta": 108.88}, "sites": [["Mg", "1a", 0, 0, 0], ["Co", "1g", 0.5, 0, 0.5], ["Mn", "1f", 0, 0.5, 0.5], ["O", "2m", 0.2075, 0, 0.71], ["O", "2n", 0.2221, 0.5, 0.2692]], "relaxed_in": "r²SCAN+U (U = 2.3 eV on Co and 1.7 eV on Mn)", "starting_structure": "a calculated one from the Materials Project"}, "values": {"sites": {"Mg": {"Vzz_1e21_V_per_m2": 0.74, "asymmetry": 0.98, "isotope": "25Mg", "quadrupole_coupling_size_MHz": 3.57, "highest_NQR_line_MHz": 0.948}, "Co": {"Vzz_1e21_V_per_m2": 10.3, "asymmetry": 0.53, "Vzz_axis": "at 58° to its shortest bond (to O)", "isotope": "59Co", "quadrupole_coupling_size_MHz": 104, "highest_NQR_line_MHz": 21.7}, "Mn": {"Vzz_1e21_V_per_m2": 2.21, "asymmetry": 0.73, "isotope": "55Mn", "quadrupole_coupling_size_MHz": 17.6, "highest_NQR_line_MHz": 4.87}, "O1": {"Vzz_1e21_V_per_m2": -4.17, "asymmetry": 0.89, "isotope": "17O", "quadrupole_coupling_size_MHz": 2.58, "highest_NQR_line_MHz": 0.695}, "O2": {"Vzz_1e21_V_per_m2": 3.32, "asymmetry": 0.65, "isotope": "17O", "quadrupole_coupling_size_MHz": 2.05, "highest_NQR_line_MHz": 0.576}}}, "ground_state": {"method": "r²SCAN+U", "program": "dft", "energy_above_hull_meV_per_atom": 30, "magnetic_order": "antiferromagnetic"}, "notes_on_the_results": {"notes": ["By Löwdin's projections, Co's d orbitals hold 7.24 electrons, and dxy + dx²−y² − (dxz + dyz)/2 − dz² is +0.33, with z along the axis of Vzz. These counts move charge from anions to cations, so they compare only between sites with like neighbours, and to about 0.03 electron. A positive imbalance makes Vzz more positive, but uneven p orbitals, which aren't counted, often outweigh it.", "Where the asymmetry is near 1, Vzz's sign and axis say little.", "The remaining notes are on the crystal's structure and ground state.", "In rougher runs, whose k-points may differ, another magnetic order lies only 0.5 meV per Co or Mn atom above the one that is given, and has a gap in r²SCAN+U that is about 0.3 eV narrower.", "The electrons with a U may settle in several states, and this is the lowest that a search found in this cell."]}, "run_times": {"this_property": ["r²SCAN+U single point with electric field gradients (14 atoms, 252 k-points, spin-polarised): 27 s on 16 vCPUs (AMD EPYC).", "r²SCAN+U single point (14 atoms, 252 k-points, spin-polarised): 33 s on 16 vCPUs (AMD EPYC).", "Together these used 16 vCPU-minutes."]}}